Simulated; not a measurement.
{"formula": "TiNbGaC", "space_group": "P-6m2", "property": "surface energy and work function", "of": {"face": "(1 0 -1 1)", "terminations": ["half a plane of C, with Ga at 0.20 Å and Nb at 0.65 Å beneath it as cut", "half a plane of C, with Ga at 0.24 Å and Ti at 0.69 Å beneath it as cut"]}, "method": {"name": "r²SCAN on a slab", "program": "dft", "known_error": "In our r²SCAN tests, work functions were 0.2 eV too low on average and up to 0.7 (37 faces of 16 crystals), and five elements' mean surface energies within 21% of measurement; compounds' are untested."}, "notes": ["The surface stress is rough: in our test on one face of a metal, it went from 0.8 to 1.9 N/m with the mesh and the thickness.", "The cut leaves half of one plane on each side, and a face that ends in a whole plane can have very different values.", "The cut breaks 9.4 Ga–Ga (3.08 Å), 9.4 Nb–Nb (3.08 Å), 9.4 Ti–Ti (3.08 Å), 7.0 Ti–Nb (2.99 Å), 5.9 Nb–C (2.20 Å), 5.9 Ti–C (2.10 Å), 4.7 Nb–Ga (2.83 Å) and 4.7 Ti–Ga (2.81 Å) bonds per nm², for the two new faces together.", "The slab's two sides differ, so its energy and stress are their means, and any pair of numbers is in the order of the terminations.", "The slab is bare and stoichiometric. A learned potential (PET-OMat) chose its cut and starting positions, from which r²SCAN relaxed it, with its middle held. A reconstruction may have been missed, and no other thickness was tried."], "structure": {"cell": {"a": 3.084, "c": 13.545}, "sites": [["Ti", "2g", 0, 0, 0.34], ["Nb", "2h", "1/3", "2/3", 0.1626], ["Ga", "1a", 0, 0, 0], ["Ga", "1d", "1/3", "2/3", 0.5], ["C", "2i", "2/3", "1/3", 0.2574]], "relaxed_in": "r²SCAN", "starting_structure": "a calculated one from the Open Quantum Materials Database", "slab": {"atoms": 64, "thickness_A": 10.5, "surface_cell": {"a": 6.17, "b": 13.89, "gamma": 83.6}}}, "values": {"mean_surface_energy_J_per_m2": 2.33, "work_function_eV": [4.34, 4.34], "mean_tensile_surface_stress_averaged_over_directions_N_per_m": 1.4, "outer_atoms_move_out_from_slab_middle_A": [{"C": -0.2}, {"C": -0.18}]}, "ground_state": {"method": "r²SCAN", "program": "dft", "energy_above_hull_meV_per_atom": 0, "magnetic_order": "none"}, "notes_on_the_results": {"notes": ["Another cut of this face gives 2.31 J/m², as the mean of its two sides."]}, "run_times": {"this_property": ["The learned potential PET-OMat, first guess at the structure, which DFT may not use (8 atoms): 7 s on 4 vCPUs (Intel Xeon).", "The learned potential PET-OMat, screening and relaxations of candidate slabs, 3 runs (at most 112 atoms): from 71 s (1 face) to 3.0 min (13 faces) on 16 vCPUs, summing to 5.5 min.", "r²SCAN relaxation in a fixed cell (8 atoms, 144 k-points, cell with vacuum, 4 steps): 14 s on 4 vCPUs (AMD EPYC).", "r²SCAN relaxation in a fixed cell, 3 runs (cell with vacuum): from 50 s (32 atoms, 36 k-points, 5 steps) to 2.3 min (64 atoms, 18 k-points, 6 steps) on 16 vCPUs (AMD EPYC), summing to 4.7 min.", "r²SCAN single point, 4 runs (8 atoms): from 15 s (324 k-points, cell with vacuum) to 1.9 min (1,800 k-points) on 4 vCPUs (AMD EPYC), summing to 3.8 min.", "r²SCAN single point, 4 runs: from 44 s (32 atoms, 72 k-points, cell with vacuum) to 3.9 min (64 atoms, 36 k-points, cell with vacuum) on 16 vCPUs, summing to 6.5 min.", "Together these used 4.7 vCPU-hours.", "These runs were for 4 cuts of its faces together."]}}